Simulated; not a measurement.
{"material": "amorphous Si₆₅Ca₂₅B₁₀ oxide", "family": "silicate glasses and oxynitrides", "design": {"base": "Si", "second": "Ca", "second_percent": 25, "third": "B", "third_percent": 10, "fourth": null, "fourth_percent": 0, "nitrogen": 0}, "nominal_atomic_percent": {"B": 3.7, "Ca": 9.26, "O": 62.96, "Si": 24.07}, "method": "One cell of this glass, which learned potentials quenched from the melt and DFT then relaxed. One cell's values scatter about the glass's. Springs kept the hot anions from pairing. So fast a quench leaves more disorder than a real glass has, and the composition may really crystallise or unmix. VASP then calculated the cells in r²SCAN+rVV10 at one k-point, without spin. A cell counts as relaxed if no force is over 0.15 eV/Å. A learned potential proposes how the ions follow a strain or a field, and directions in which it slides are pinned. That can leave one cell's modulus a fifth too high. The moduli are Voigt's averages, an upper bound. Neighbours are counted within 1.32 times the cation's usual distance to its three nearest anions, and their means are over the cations. The mean bond length averages each kind of bond's median. The formation energy is from the elements' crystals and molecules, whose runs had their own cutoff and k-meshes, with no correction. The electrons' responses are plain r²SCAN's. The spectrum is of independent electrons on a finer mesh, with the empty bands raised by HSE06's shift. Tauc's line is fitted where α is 30,000 to 200,000 per cm, and no gap is given where it ends well below the cells' lowest transitions. The index is at 633 nm, from ε∞ in a finite field, with that spectrum's dispersion.", "check_against_measurements": {"summary": "Against measurements on dense films and bulk glasses of oxides and oxynitrides, this method's mean error, and its root-mean-square error in a change, were: density 1% low and 5% (45 cases); Young's modulus 18% low and 21% (29 cases); index 1% high and 3% (34 cases); dielectric constant κ 3% low and 37% (76 cases); Tauc gap 13% low and 23% (31 cases, and 1 with no value). Over amorphous materials of all sorts, they were 1% high and 2% for 50 bond lengths, and 1% high and 13% for 53 coordination numbers. No formation energy or thermal conductivity was compared.", "properties": {"density": {"bar": "met", "least_change_taken_as_resolved": "12%"}, "Young's modulus": {"bar": "missed, with an error in a change of 21% (23% among films), against a bar of 11% and 64% for predicting no change", "least_change_taken_as_resolved": "26%"}, "refractive index": {"bar": "missed, with an error in a change of 4.1% among films, against a bar of 3.5% and 19% for predicting no change", "least_change_taken_as_resolved": "7%"}, "dielectric constant κ": {"bar": "missed, with an error in a change of 37% (45% among films), against a bar of 15% and 90% for predicting no change", "least_change_taken_as_resolved": "57%"}, "Tauc gap": {"bar": "missed, with an error in a change of 23%, against a bar of 9% and 39% for predicting no change", "least_change_taken_as_resolved": "26%"}, "mean bond length": {"bar": "missed, with an error in a change of 2.7% among films, against a bar of 2% and 22% for predicting no change", "least_change_taken_as_resolved": "4%"}, "mean coordination number": {"bar": "missed, with an error in a change of 13% (15% among films), against a bar of 10% and 69% for predicting no change", "least_change_taken_as_resolved": "17%"}}}, "atoms_in_the_cell": {"B": 4, "Ca": 10, "O": 64, "Si": 24}, "density_g_per_cm3": 2.481, "youngs_modulus_gpa": 54.153, "mean_coordination": 4.263, "mean_bond_length_angstrom": 1.857, "formation_energy_ev_per_atom": -3.02, "static_dielectric_constant": 5.791, "refractive_index": 1.552, "tauc_gap_ev": 6.733, "bulk_modulus_gpa": 37.687, "shear_modulus_gpa": 21.481, "electronic_dielectric_constant": 2.375, "hse06_gap_between_levels_at_gamma_ev": 5.194, "failures": [], "structure_from_the_learned_potential": {"cubic_cell_side_angstrom": 11.307, "positions_angstrom": {"B": [[10.21, 4.583, 5.726], [4.349, 2.857, 4.459], [0.075, 6.773, 6.274], [3.252, 7.927, 1.711]], "Ca": [[10.043, 0.262, 2.449], [8.269, 3.11, 7.922], [11.155, 9.116, 10.807], [4.81, 5.812, 8.777], [2.251, 4.879, 5.773], [2.582, 8.304, 5.223], [3.876, 9.268, 8.789], [2.131, 0.514, 5.139], [7.071, 1.322, 5.197], [9.315, 6.132, 8.43]], "O": [[6.213, 4.794, 1.988], [8.76, 5.758, 2.245], [5.145, 2.5, 1.213], [2.874, 4.871, 8.075], [4.419, 0.393, 8.237], [9.236, 4.648, 6.621], [0.222, 1.164, 4.236], [3.698, 4.663, 1.045], [9.972, 7.763, 0.703], [3.323, 9.235, 1.281], [10.473, 8.116, 8.953], [4.247, 7.557, 7.301], [1.237, 0.695, 7.521], [5.882, 1.403, 9.761], [8.459, 10.134, 2.402], [7.134, 6.553, 11.294], [10.252, 11.197, 0.077], [10.458, 3.621, 4.76], [6.726, 9.207, 0.484], [8.128, 4.071, 11.26], [4.319, 7.4, 2.384], [5.612, 4.459, 10.761], [2.2, 6.265, 4.015], [10.215, 2.518, 0.141], [6.448, 0.361, 1.815], [6.785, 7.085, 3.185], [10.294, 1.345, 9.021], [5.281, 1.946, 3.777], [8.816, 9.574, 7.498], [2.637, 10.049, 6.689], [0.952, 3.11, 8.183], [9.864, 4.185, 9.362], [1.685, 9.83, 9.181], [10.187, 7.482, 6.499], [3.864, 0.378, 2.307], [1.618, 11.17, 1.292], [2.346, 10.018, 3.667], [3.435, 2.685, 9.286], [6.66, 3.267, 6.273], [1.378, 4.679, 1.935], [2.108, 7.224, 1.534], [4.969, 7.962, 4.856], [3.174, 2.489, 4.921], [10.473, 5.183, 0.459], [10.372, 1.894, 6.599], [1.287, 7.196, 6.562], [7.657, 8.155, 9.411], [3.498, 0.564, 10.799], [0.016, 9.865, 7.013], [6.764, 8.243, 6.843], [5.133, 7.798, 10.071], [7.21, 5.213, 8.952], [6.345, 10.149, 8.623], [7.366, 4.822, 4.274], [8.992, 1.434, 4.275], [11.278, 5.486, 5.765], [1.01, 1.253, 10.449], [11.166, 6.545, 2.704], [5.886, 5.844, 6.278], [5.886, 9.518, 2.973], [4.795, 4.158, 4.658], [2.307, 2.421, 1.041], [7.159, 0.981, 7.4], [1.804, 4.264, 10.517]], "Si": [[1.421, 6.159, 2.635], [10.349, 2.003, 4.92], [1.417, 10.35, 7.698], [5.187, 4.094, 0.987], [0.07, 1.77, 7.866], [6.245, 4.505, 5.392], [5.502, 8.004, 3.302], [2.8, 10.46, 2.216], [2.237, 4.018, 0.768], [6.603, 7.989, 10.705], [6.106, 0.441, 8.416], [2.123, 1.027, 0.263], [10.061, 6.41, 1.492], [10.684, 1.195, 10.613], [7.425, 9.048, 8.086], [7.321, 5.599, 2.86], [5.482, 7.419, 6.313], [5.199, 1.269, 2.249], [4.231, 1.349, 9.589], [9.748, 4.012, 10.939], [7.114, 5.097, 10.546], [2.212, 3.761, 9.005], [6.993, 10.088, 1.868], [10.262, 8.783, 7.533]]}}, "structure_relaxed_by_dft": {"cubic_cell_side_angstrom": 11.276, "positions_angstrom": {"B": [[10.108, 4.595, 5.673], [4.306, 2.872, 4.456], [0.078, 6.733, 6.244], [3.268, 7.852, 1.692]], "Ca": [[9.997, 0.227, 2.471], [8.249, 3.112, 7.889], [11.087, 9.093, 10.782], [4.806, 5.8, 8.752], [2.242, 4.851, 5.777], [2.601, 8.265, 5.237], [3.874, 9.255, 8.782], [2.108, 0.516, 5.074], [7.023, 1.276, 5.198], [9.263, 6.137, 8.378]], "O": [[6.203, 4.755, 1.991], [8.757, 5.694, 2.244], [5.12, 2.472, 1.205], [2.874, 4.88, 8.064], [4.444, 0.43, 8.199], [9.132, 4.692, 6.571], [0.206, 1.213, 4.195], [3.668, 4.628, 1.086], [9.867, 7.778, 0.709], [3.345, 9.167, 1.272], [10.464, 8.096, 8.905], [4.236, 7.546, 7.284], [1.222, 0.716, 7.471], [5.899, 1.434, 9.751], [8.435, 10.063, 2.45], [7.119, 6.526, 0.007], [10.19, 11.189, 0.08], [10.295, 3.646, 4.68], [6.726, 9.198, 0.478], [8.126, 4.05, 11.219], [4.332, 7.323, 2.371], [5.587, 4.44, 10.742], [2.187, 6.249, 4.012], [10.25, 2.557, 0.123], [6.446, 0.359, 1.848], [6.799, 7.045, 3.181], [10.256, 1.366, 8.984], [5.244, 1.957, 3.782], [8.813, 9.57, 7.476], [2.661, 10.047, 6.659], [0.959, 3.127, 8.163], [9.846, 4.203, 9.303], [1.678, 9.831, 9.149], [10.165, 7.471, 6.447], [3.858, 0.348, 2.318], [1.628, 11.091, 1.263], [2.331, 9.945, 3.648], [3.436, 2.703, 9.291], [6.598, 3.224, 6.28], [1.338, 4.632, 1.964], [2.122, 7.15, 1.506], [4.972, 7.923, 4.843], [3.119, 2.512, 4.899], [10.456, 5.224, 0.422], [10.343, 1.974, 6.564], [1.294, 7.143, 6.549], [7.661, 8.129, 9.394], [3.516, 0.548, 10.761], [0.043, 9.839, 6.948], [6.754, 8.248, 6.833], [5.132, 7.774, 10.048], [7.182, 5.202, 8.928], [6.351, 10.138, 8.636], [7.345, 4.768, 4.276], [8.935, 1.386, 4.281], [11.231, 5.439, 5.752], [1.013, 1.217, 10.394], [11.133, 6.57, 2.681], [5.907, 5.832, 6.286], [5.855, 9.468, 2.957], [4.763, 4.17, 4.675], [2.285, 2.38, 1.044], [7.205, 0.971, 7.398], [1.777, 4.254, 10.512]], "Si": [[1.406, 6.129, 2.631], [10.283, 2.03, 4.88], [1.429, 10.347, 7.658], [5.16, 4.071, 0.998], [0.067, 1.8, 7.829], [6.225, 4.483, 5.402], [5.503, 7.946, 3.29], [2.804, 10.389, 2.2], [2.207, 3.982, 0.795], [6.602, 7.965, 10.687], [6.13, 0.463, 8.412], [2.125, 0.992, 0.244], [10.015, 6.417, 1.483], [10.656, 1.209, 10.577], [7.427, 9.041, 8.081], [7.317, 5.55, 2.864], [5.481, 7.403, 6.308], [5.181, 1.259, 2.26], [4.244, 1.369, 9.568], [9.747, 4.033, 10.885], [7.093, 5.073, 10.526], [2.21, 3.775, 8.999], [6.98, 10.049, 1.881], [10.255, 8.767, 7.482]]}}, "run_times": ["melt and quench on the learned potential PET-MAD-S 1.6 (with VASP's single points, to correct its pressure), 6 runs (100 to 102 atoms): 5,929 to 8,418 s each on 4 vCPUs (AMD EPYC).", "r²SCAN+rVV10 relaxation in VASP, 6 runs (100 to 102 atoms): 307 to 2,254 s each on 16 vCPUs (AMD EPYC, Intel Xeon).", "r²SCAN response to a field in VASP, 4 runs (100 to 102 atoms): 1,125 to 2,593 s each on 16 vCPUs (AMD EPYC, Intel Xeon).", "r²SCAN response to a field in VASP (again, by damped steps, as the Born charges had missed their sum rule), 2 runs (100 atoms): 2,444 to 2,653 s each on 16 vCPUs (AMD EPYC).", "r²SCAN+rVV10 force constants in VASP, 4 runs (100 to 102 atoms): 588 to 1,382 s each on 16 vCPUs (AMD EPYC).", "r²SCAN+rVV10 elastic constants in VASP, 5 runs (100 to 102 atoms): 742 to 1,072 s each on 16 vCPUs (AMD EPYC, Intel Xeon).", "HSE06 levels in VASP, 4 runs (100 to 102 atoms): 146 to 298 s each on 16 vCPUs (AMD EPYC, Intel Xeon).", "r²SCAN optical spectrum in VASP, 4 runs (100 to 102 atoms): 557 to 752 s each on 16 vCPUs (AMD EPYC, Intel Xeon).", "r²SCAN+rVV10 elastic constants in VASP, with no result: 736 s on 16 vCPUs (Intel Xeon)."]}